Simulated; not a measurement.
{"formula": "NbFeSb", "space_group": "F-43m", "property": "the elastic constants, and the bulk, shear and Young's moduli, in HSE06", "method": {"name": "small strains in HSE06, starting from the crystal as relaxed in HSE06", "program": "dft", "run_in": "HSE06", "as_run": ["The DFT code strained the relaxed crystal in HSE06. Its stresses are corrected for a coarse k-mesh by runs of r²SCAN."], "in_general": "The crystal is relaxed in HSE06, with D3 dispersion if its ground state is in HSE06+D3 or has layers, chains or molecules, and strained slightly along each independent direction, in its magnetic order. Each cell's atoms are relaxed on a coarse k-mesh, and r²SCAN's change of stress on a fine one corrects for that, except in magnetic, correlated or nearly gapless insulators. The moduli are Hill's means at 0 K. The DFT code relaxes the crystal and each strained cell's atoms, and gives the stresses. Our own scripts combine them and fit the constants."}, "notes": ["The DFT code strained the relaxed crystal in HSE06. Its stresses are corrected for a coarse k-mesh by runs of r²SCAN."], "structure": {"cell": {"a": 5.88}, "sites": [["Nb", "4a", 0, 0, 0], ["Fe", "4c", 0.25, 0.25, 0.25], ["Sb", "4b", 0.5, 0.5, 0.5]], "relaxed_in": "HSE06", "starting_structure": "a calculated one from the Materials Project"}, "values": {"bulk_modulus_in_HSE06_in_GPa": 192, "shear_modulus_in_HSE06_in_GPa": 93, "Young's_modulus_in_HSE06_in_GPa": 240}, "notes_on_the_results": {"notes": ["Elastic constants in GPa (atoms relaxed under strains of about 1%): C₁₁ = 369, C₁₂ = 103, C₄₄ = 73.2.", "A polycrystal, by Hill's mean: bulk modulus 192 GPa, shear modulus 93.1 GPa, Young's modulus 240 GPa, Poisson's ratio 0.29.", "Held at HSE06's lattice and not its own, and with its atoms relaxed, r²SCAN gives a bulk modulus of 198 GPa and a shear modulus of 94.9 GPa."]}, "run_times": {"this_calculation": ["r²SCAN relaxation in a fixed cell for the elastic constants, 3 runs (3 atoms, 1,024 k-points): from 4 s (1 step) to 13 s (3 steps) on 4 vCPUs (AMD EPYC), summing to 29 s.", "HSE06 relaxation in a fixed cell for the elastic constants, 2 runs (3 atoms, 6×6×6 k-mesh, 2 steps): 13 to 18 s each on 16 vCPUs.", "r²SCAN single point for the elastic constants, 4 runs (3 atoms): from 5 s (6×6×6 k-mesh) to 11 s (1,024 k-points) on 4 vCPUs, summing to 30 s.", "Together these used 12 vCPU-minutes."]}}